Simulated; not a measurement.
{"formula": "Rb2LiUBr6", "space_group": "Fm-3m", "property": "band gap", "method": {"name": "HSE06, without phonons or spin–orbit coupling", "program": "dft", "known_error": "We have no test on such magnets, and in our tests on four magnetic dioxides of actinides HSE06 missed the measured gap by 0.3 eV on average."}, "notes": ["The least direct gap is taken within one spin.", "Spin–orbit coupling, which is left out, splits a partly filled f shell, and may change this gap markedly.", "The remaining notes are on the crystal's structure and ground state.", "The ground state's moments on uranium are the spins alone, without the orbital moments that spin–orbit coupling brings. The real moments on uranium, and their order, may be quite different, or they may vanish.", "r²SCAN+U can choose the wrong magnetic order, or give one to a crystal that really has none."], "caution": "The crystal's structure or ground state is in some doubt; see the notes after the results.", "structure": {"cell": {"a": 11.193}, "sites": [["Rb", "8c", 0.25, 0.25, 0.25], ["Li", "4a", 0, 0, 0], ["U", "4b", 0.5, 0.5, 0.5], ["Br", "24e", 0.2419, 0, 0]], "relaxed_in": "r²SCAN+U (U = 1 eV on uranium)", "starting_structure": "a calculated one from the Alexandria database"}, "values": {"band_gap_eV": 2.82, "gap_type": "indirect", "valence_top_at": "L", "conduction_bottom_at": "Γ", "least_direct_gap_eV": 2.87, "least_direct_gap_at": "Γ", "band_gap_with_spin_orbit_eV": null, "sizes_of_the_largest_moments_within_atomic_spheres_μB": {"U": 2.77}}, "ground_state": {"method": "r²SCAN+U", "program": "dft", "energy_above_hull_meV_per_atom": 43, "band_gap_eV": 2.43, "band_gap_with_spin_orbit_eV": 2.16, "magnetic_order": "ferromagnetic", "kind_of_order_is_decided_in_this_method": false}, "notes_on_the_results": {"notes": ["Both edges belong to the majority spin.", "HSE06 with spin–orbit coupling isn't set up here for magnets. The change that the coupling makes in r²SCAN+U would leave a gap of 2.55 eV, but what it does to this partly filled shell there needn't hold in HSE06.", "The remaining notes are on the crystal's structure and ground state.", "The magnetic order is undecided, since the lowest states are too close to rank with confidence. The spins lie 7.9 Å or more apart and hardly couple, so they would be paramagnetic at all but the lowest temperatures."]}, "run_times": {"this_property": ["HSE06 single point with band energies, 2 runs (10 atoms, 3×3×3 k-mesh, bands at 3 k-points, spin-polarised): 98 s to 2.3 min each on 16 vCPUs (Intel Xeon).", "PBEsol+U single point, 3 runs (10 atoms, 2×2×2 k-mesh, spin-polarised): 7 to 16 s each on 4 vCPUs (Intel Xeon), summing to 30 s.", "PBEsol+U search for the lowest filling of the orbitals (10 atoms, 2×2×2 k-mesh, spin-polarised, light settings): 63 s on 4 vCPUs (Intel Xeon).", "Together these used 69 vCPU-minutes."]}}